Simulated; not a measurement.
{"material": "amorphous B₀.₈Ge₀.₂O₁.₃₇N₀.₁₅ on InGaAs₂", "family": "amorphous insulators on silicon, germanium and other cubic channels", "design": {"channel": "InGaAs2", "host": "B", "guest": "Ge", "share": 0.2, "nitrogen": 0.1}, "what": "one cell of amorphous B₀.₈Ge₀.₂O₁.₃₇N₀.₁₅", "formula": "B40Ge10N8O68", "method": "Quenched from the melt with the learned potential PET-MAD, which also gave the vibrations, and relaxed with its cell in r²SCAN (our DFT code). The gap with vibrations is from one snapshot, so its difference from the gap at rest is noisy. A gap is at Γ. It passes over one filled level for every 20 anions, and up to as many empty ones that are spread over fewer than ten atoms. The optical permittivity is from r²SCAN in VASP.", "check_against_measurements": {"summary": "This method failed its check, against internal photoemission from one group on 12 channels and photoemission from seven groups on silicon. Between channels, a change in the insulator's conduction edge over the channel's valence edge was 0.68 eV off (root mean square), where 0.5 was allowed and predicting no change gives 0.70. A change of insulator was 0.69 eV off for electrons, against 0.64, and 0.87 for holes, against 0.92. Without silica, both were about twice as far off as predicting no change. Against internal photoemission, the conduction edges of insulators other than silica lay 0.5 eV too low on silicon, on average, and 0.5 eV too high on germanium. Barriers for holes were 0.7 eV too high on average, and Al₂O₃'s and HfO₂'s on silicon 0.9 to 2.3 eV too high. Nine of the alloy channels weren't compared, SiGe among them. The channel's gap, which the barrier for electrons subtracts, is unchecked, as are the density, the permittivity and the bonds.", "properties": {}}, "caveats": ["By our own rule, a cell is partly crystallised if its cations' strongest Bragg peak is over half a perfect crystal's. Glassy ones have 0.15 to 0.4 of it, and some lie between.", "The hybrid's gaps of these glasses can miss those of real films by about 2 eV either way. Silica's is 9.9 eV against a measured 8.9 (Afanas'ev and Stesmans, 2000)."], "quench_ps": 13.8, "partly_crystallised": false, "density_g_cm3": 2.093, "optical_permittivity_zz": 2.191, "gap_ev": {"r2scan": 4.98, "hse06": 6.027, "dielectric_dependent_pbe0": 8.813, "dielectric_dependent_pbe0_with_vibrations": 8.525}, "cations": {"B": {"anions_around": 2.95, "median_bond_angstrom": 1.371}, "Ge": {"anions_around": 4.1, "median_bond_angstrom": 1.756}}, "largest_force_left_ev_angstrom": 0.058, "structure_from_learned_potential": {"lattice_angstrom": [[12.217, 0.0, 0.0], [0.0, 12.217, 0.0], [0.0, 0.0, 12.217]], "sites_fractional": [["O", 0.7624, 0.0008, 0.083], ["Ge", 0.5781, 0.1329, 0.2628], ["O", 0.0931, 0.3452, 0.654], ["B", 0.6991, 0.1604, 0.7806], ["O", 0.058, 0.6495, 0.0425], ["O", 0.3806, 0.1173, 0.0169], ["O", 0.6177, 0.0908, 0.7495], ["O", 0.3553, 0.2396, 0.8677], ["B", 0.0415, 0.315, 0.7495], ["B", 0.4681, 0.136, 0.083], ["O", 0.1159, 0.816, 0.9571], ["O", 0.7116, 0.3425, 0.0588], ["N", 0.9401, 0.9711, 0.8942], ["O", 0.4289, 0.6222, 0.0129], ["Ge", 0.6529, 0.632, 0.7256], ["O", 0.4851, 0.7626, 0.3089], ["B", 0.321, 0.5451, 0.2501], ["N", 0.5557, 0.9703, 0.2309], ["B", 0.4677, 0.9524, 0.632], ["B", 0.661, 0.9543, 0.281], ["B", 0.7107, 0.2669, 0.1436], ["B", 0.2475, 0.0714, 0.7613], ["Ge", 0.6827, 0.0584, 0.9793], ["B", 0.9018, 0.0008, 0.8004], ["B", 0.0001, 0.718, 0.3333], ["B", 0.1321, 0.9659, 0.6261], ["O", 0.0642, 0.366, 0.8465], ["B", 0.024, 0.6951, 0.7194], ["Ge", 0.4582, 0.6154, 0.8733], ["B", 0.7642, 0.0791, 0.1673], ["O", 0.1085, 0.3104, 0.1922], ["O", 0.4881, 0.5503, 0.4504], ["O", 0.5737, 0.1272, 0.0437], ["N", 0.283, 0.3648, 0.722], ["B", 0.215, 0.9145, 0.2341], ["O", 0.2909, 0.0542, 0.8621], ["O", 0.0138, 0.016, 0.4047], ["O", 0.968, 0.2308, 0.7454], ["O", 0.924, 0.3089, 0.9746], ["B", 0.0459, 0.9239, 0.3513], ["Ge", 0.7856, 0.2979, 0.9434], ["O", 0.6374, 0.2656, 0.2265], ["O", 0.4005, 0.8739, 0.5836], ["O", 0.0685, 0.5007, 0.2061], ["B", 0.3252, 0.6357, 0.0546], ["B", 0.1281, 0.5577, 0.2806], ["B", 0.3133, 0.4763, 0.7444], ["B", 0.357, 0.8945, 0.4838], ["O", 0.9703, 0.6422, 0.6353], ["B", 0.2067, 0.6382, 0.6573], ["O", 0.2404, 0.3333, 0.5294], ["O", 0.4525, 0.1595, 0.1895], ["O", 0.7625, 0.3829, 0.8268], ["O", 0.2076, 0.9832, 0.7054], ["O", 0.7943, 0.6296, 0.7164], ["O", 0.8625, 0.032, 0.7071], ["O", 0.2193, 0.6941, 0.5598], ["O", 0.6275, 0.9577, 0.8927], ["O", 0.8035, 0.4104, 0.641], ["B", 0.3007, 0.2613, 0.7724], ["O", 0.8803, 0.5936, 0.1027], ["B", 0.1394, 0.715, 0.9986], ["B", 0.1884, 0.3136, 0.435], ["B", 0.7682, 0.3431, 0.7223], ["O", 0.9691, 0.7661, 0.783], ["O", 0.5822, 0.57, 0.6162], ["O", 0.2278, 0.2535, 0.3456], ["O", 0.8963, 0.6891, 0.3103], ["B", 0.1356, 0.3021, 0.2985], ["O", 0.066, 0.0487, 0.5914], ["O", 0.2997, 0.6068, 0.159], ["O", 0.7219, 0.4164, 0.4619], ["O", 0.121, 0.8613, 0.5864], ["O", 0.1324, 0.6688, 0.7348], ["O", 0.0887, 0.3511, 0.392], ["B", 0.5852, 0.9938, 0.795], ["O", 0.0754, 0.4124, 0.0322], ["N", 0.5071, 0.9272, 0.7381], ["O", 0.4114, 0.9673, 0.4125], ["B", 0.1984, 0.7988, 0.5359], ["B", 0.0816, 0.4082, 0.1433], ["O", 0.2457, 0.681, 0.9909], ["O", 0.012, 0.823, 0.3762], ["B", 0.5689, 0.6008, 0.5091], ["O", 0.687, 0.6699, 0.2255], ["O", 0.5957, 0.5795, 0.8463], ["N", 0.3114, 0.8892, 0.1994], ["O", 0.2605, 0.8508, 0.4536], ["Ge", 0.8764, 0.1688, 0.6526], ["B", 0.4806, 0.0531, 0.4607], ["B", 0.7843, 0.4608, 0.5425], ["O", 0.6356, 0.6794, 0.463], ["B", 0.2027, 0.3499, 0.6328], ["B", 0.019, 0.3604, 0.9507], ["B", 0.3441, 0.1376, 0.9161], ["B", 0.9463, 0.6681, 0.0491], ["O", 0.7889, 0.1841, 0.1309], ["O", 0.4902, 0.0453, 0.5723], ["N", 0.7477, 0.2293, 0.6945], ["Ge", 0.9812, 0.8344, 0.9099], ["B", 0.5029, 0.5061, 0.348], ["O", 0.6973, 0.8664, 0.3399], ["O", 0.0914, 0.6547, 0.3243], ["B", 0.9974, 0.0645, 0.5033], ["O", 0.6039, 0.4711, 0.3159], ["N", 0.7391, 0.1646, 0.891], ["O", 0.4393, 0.7455, 0.8097], ["O", 0.8293, 0.5628, 0.5334], ["O", 0.3795, 0.5045, 0.8288], ["B", 0.8634, 0.6126, 0.6292], ["Ge", 0.6262, 0.7417, 0.333], ["O", 0.53, 0.1295, 0.4023], ["O", 0.4214, 0.5039, 0.2729], ["O", 0.6173, 0.7707, 0.7262], ["B", 0.5184, 0.8083, 0.7619], ["O", 0.7962, 0.4786, 0.2933], ["O", 0.1162, 0.9408, 0.2611], ["B", 0.7061, 0.455, 0.3567], ["Ge", 0.8149, 0.6044, 0.2281], ["Ge", 0.44, 0.8919, 0.2602], ["O", 0.8993, 0.757, 0.001], ["N", 0.7193, 0.0584, 0.2724], ["O", 0.2497, 0.1744, 0.7169], ["O", 0.2312, 0.5225, 0.3134], ["O", 0.2749, 0.5527, 0.6709], ["O", 0.9148, 0.14, 0.5176]]}, "structure_after_r2scan": {"lattice_angstrom": [[12.259, -0.124, 0.282], [-0.124, 12.703, -0.231], [0.282, -0.231, 12.029]], "sites_fractional": [["O", 0.7573, 0.0168, 0.0749], ["Ge", 0.5684, 0.1276, 0.2705], ["O", 0.0829, 0.3368, 0.6537], ["B", 0.698, 0.1503, 0.7745], ["O", 0.0724, 0.6503, 0.032], ["O", 0.3736, 0.1821, 0.0325], ["O", 0.6262, 0.074, 0.7401], ["O", 0.3395, 0.2775, 0.8747], ["B", 0.0323, 0.3104, 0.7535], ["B", 0.4541, 0.1476, 0.0955], ["O", 0.1337, 0.8031, 0.9329], ["O", 0.6816, 0.3372, 0.0584], ["N", 0.9717, 0.9564, 0.8799], ["O", 0.4359, 0.6207, 0.0093], ["Ge", 0.6535, 0.6304, 0.7165], ["O", 0.5008, 0.77, 0.302], ["B", 0.3229, 0.5519, 0.2424], ["N", 0.5615, 0.9753, 0.235], ["B", 0.4691, 0.9386, 0.6353], ["B", 0.6684, 0.9654, 0.2783], ["B", 0.6881, 0.2674, 0.1441], ["B", 0.2637, 0.0935, 0.7732], ["Ge", 0.6692, 0.0633, 0.9787], ["B", 0.917, 0.9912, 0.8009], ["B", 0.0088, 0.7091, 0.3491], ["B", 0.154, 0.9669, 0.6534], ["O", 0.0472, 0.3696, 0.848], ["B", 0.0189, 0.6764, 0.7155], ["Ge", 0.456, 0.6139, 0.8646], ["B", 0.758, 0.0928, 0.1631], ["O", 0.0814, 0.3176, 0.1948], ["O", 0.4981, 0.576, 0.4302], ["O", 0.5534, 0.1188, 0.0453], ["N", 0.2688, 0.3749, 0.7185], ["B", 0.2267, 0.8928, 0.2385], ["O", 0.3171, 0.09, 0.87], ["O", 0.0469, 0.9929, 0.4261], ["O", 0.9675, 0.2219, 0.7558], ["O", 0.8953, 0.326, 0.9748], ["B", 0.0638, 0.9002, 0.3705], ["Ge", 0.7617, 0.2988, 0.9384], ["O", 0.6162, 0.2605, 0.2322], ["O", 0.4054, 0.8614, 0.5827], ["O", 0.0635, 0.5046, 0.2105], ["B", 0.3325, 0.6401, 0.0525], ["B", 0.1291, 0.5542, 0.2845], ["B", 0.306, 0.482, 0.7367], ["B", 0.3593, 0.8864, 0.4874], ["O", 0.9706, 0.6244, 0.6271], ["B", 0.2058, 0.6321, 0.6537], ["O", 0.2294, 0.3396, 0.5226], ["O", 0.4394, 0.1471, 0.2072], ["O", 0.7388, 0.3712, 0.8177], ["O", 0.2335, 0.9998, 0.722], ["O", 0.7931, 0.6155, 0.71], ["O", 0.8624, 0.0299, 0.7229], ["O", 0.2196, 0.6945, 0.5625], ["O", 0.626, 0.9579, 0.8923], ["O", 0.7672, 0.3956, 0.626], ["B", 0.2877, 0.2823, 0.7771], ["O", 0.8942, 0.6, 0.0973], ["B", 0.1544, 0.7121, 0.984], ["B", 0.1703, 0.3209, 0.4328], ["B", 0.752, 0.3292, 0.711], ["O", 0.9635, 0.7466, 0.7813], ["O", 0.5855, 0.5828, 0.5991], ["O", 0.1906, 0.2494, 0.3433], ["O", 0.9074, 0.69, 0.3139], ["B", 0.11, 0.3105, 0.3004], ["O", 0.0809, 0.0364, 0.617], ["O", 0.3007, 0.6184, 0.1589], ["O", 0.7065, 0.4196, 0.4431], ["O", 0.1459, 0.8612, 0.625], ["O", 0.1247, 0.6502, 0.7331], ["O", 0.0789, 0.3722, 0.3962], ["B", 0.5905, 0.9839, 0.7905], ["O", 0.0519, 0.4143, 0.0366], ["N", 0.5153, 0.9135, 0.7357], ["O", 0.4129, 0.9589, 0.4169], ["B", 0.2053, 0.7978, 0.5528], ["B", 0.0637, 0.4125, 0.1473], ["O", 0.2611, 0.6834, 0.9842], ["O", 0.0233, 0.8074, 0.4041], ["B", 0.5769, 0.6201, 0.4949], ["O", 0.7047, 0.6799, 0.2214], ["O", 0.5894, 0.5718, 0.8314], ["N", 0.3252, 0.8796, 0.1991], ["O", 0.2604, 0.8475, 0.4622], ["Ge", 0.8838, 0.156, 0.6607], ["B", 0.4773, 0.0437, 0.4705], ["B", 0.7684, 0.4496, 0.5303], ["O", 0.6463, 0.6994, 0.4573], ["B", 0.1919, 0.3528, 0.6303], ["B", 0.9956, 0.3674, 0.9528], ["B", 0.3456, 0.1828, 0.9263], ["B", 0.9624, 0.6724, 0.0458], ["O", 0.7721, 0.1952, 0.1263], ["O", 0.4837, 0.0331, 0.5826], ["N", 0.7529, 0.2151, 0.6879], ["Ge", 0.9975, 0.824, 0.9005], ["B", 0.508, 0.5229, 0.329], ["O", 0.7087, 0.8803, 0.3293], ["O", 0.097, 0.6458, 0.3398], ["B", 0.022, 0.0459, 0.5237], ["O", 0.6058, 0.4807, 0.2941], ["N", 0.7229, 0.166, 0.8888], ["O", 0.4432, 0.7389, 0.8039], ["O", 0.8318, 0.5399, 0.5268], ["O", 0.3695, 0.5111, 0.8223], ["B", 0.8638, 0.5938, 0.6211], ["Ge", 0.6409, 0.7573, 0.3266], ["O", 0.523, 0.1224, 0.4152], ["O", 0.4242, 0.5173, 0.2596], ["O", 0.6288, 0.7654, 0.7322], ["B", 0.5263, 0.8009, 0.7607], ["O", 0.7992, 0.489, 0.2833], ["O", 0.125, 0.9047, 0.2682], ["B", 0.7027, 0.4631, 0.3403], ["Ge", 0.8267, 0.6112, 0.2262], ["Ge", 0.4502, 0.8909, 0.2603], ["O", 0.9198, 0.7621, 0.0079], ["N", 0.7193, 0.0697, 0.2719], ["O", 0.2446, 0.1889, 0.7288], ["O", 0.2326, 0.5184, 0.303], ["O", 0.2772, 0.5538, 0.6606], ["O", 0.9398, 0.1183, 0.529]]}, "run_times": ["r²SCAN and HSE06 on the channel's crystal in our DFT code (8 atoms): 279 s on 16 vCPUs (AMD EPYC).", "melt, quench and vibrations of the glass with PET-MAD, 6 runs (126 atoms): 2,555 to 2,864 s each on 4 vCPUs (AMD EPYC).", "r²SCAN relaxation of the glass in our DFT code, 6 runs (126 atoms): 350 to 715 s each on 16 vCPUs (AMD EPYC, Intel Xeon).", "levels of the glass in our DFT code, once with HSE06 and twice with dielectric-dependent PBE0, 6 runs (126 atoms): 288 to 702 s each on 16 vCPUs (AMD EPYC, Intel Xeon).", "melt and quench of the insulator on the channel with PET-MAD, 10 runs (276 atoms): 742 to 2,547 s each on 16 vCPUs (AMD EPYC, Intel Xeon).", "r²SCAN relaxation of the stack in our DFT code, 10 runs (276 atoms): 318 to 1,086 s each on 16 vCPUs (AMD EPYC, Intel Xeon)."]}